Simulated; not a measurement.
{"formula": "Tl2MnPa2S6", "space_group": "C2/m", "property": "effective masses", "method": {"name": "r²SCAN+rVV10 without spin–orbit coupling or phonons, as the bare bands' conductivity masses, averaged over each edge's carriers at 300 K", "program": "The DFT code and BoltzTraP2 26.3.1"}, "notes": ["A carrier's mass is the harmonic mean over directions.", "The distance to the next band is the least at one k-point, among the states within 0.1 eV of the edge.", "A density-of-states mass is that of one band with both spins which would hold as many carriers.", "The moments are held in their order, which a real crystal may have lost at 300 K. Another order, even of nearly the same energy, can halve or double a heavy mass.", "Values are capped at 50 mₑ. A heavier mass is only rough, and the interpolation's noise can make it far too light.", "In reality an actinide's 5f bands are much changed by spin–orbit coupling and by correlation, which are left out, so the figures for any edge that is made of them are only a rough guide.", "Coordinates of k are in the reciprocal axes of the conventional cell.", "The remaining notes are on the crystal's structure and ground state.", "Few compounds of Pa have been made, so a missing competing phase is likelier than usual.", "A partly filled 5f shell has several states in r²SCAN, and a calculation can end in one that is up to 0.1 eV per atom above the lowest, with another gap and another ranking of the magnetic orders.", "r²SCAN puts the filled 5f levels of protactinium too high and the empty ones too low, so the real gap may be much wider than r²SCAN's.", "With spin–orbit coupling a gap in r²SCAN+rVV10 is usually too narrow, so it needn't be nearer the real one than the gap without.", "r²SCAN+rVV10 can choose the wrong magnetic order, or give one to a crystal that really has none."], "caution": "Some of these results are doubtful; see the notes after them.", "values": {"electron_mass_mₑ": 3.6, "electron_masses_by_direction_mₑ": {"along b": 2.8, "at 17° from the normal to the bc plane": 3.3, "at 17° from c": 6.4}, "electron_density_of_states_mass_mₑ": 3.6, "effective_density_of_conduction_states_at_300_K_per_cm3": 1.7e+20, "conduction_bottom_at": "near k = (0.57, 0, −0.37)", "distance_to_the_next_conduction_band_of_its_spin_eV": 0.0, "distance_to_the_conduction_bottom_of_the_other_spin_eV": 0.24, "hole_mass_mₑ": 7.8, "hole_masses_by_direction_mₑ": {"along b": 5.1, "at 7° from a": 5.9, "at 7° from the normal to the ab plane": "over 50"}, "hole_density_of_states_mass_mₑ": 4.9, "effective_density_of_valence_states_at_300_K_per_cm3": 2.7e+20, "valence_top_at": "zone-boundary point k = (0, 0, 0.5)", "distance_to_the_next_valence_band_of_its_spin_eV": 0.2, "distance_to_the_valence_top_of_the_other_spin_eV": 1.56}, "structure": {"cell": {"a": 6.832, "b": 11.84, "c": 7.846, "beta": 106.81}, "sites": [["Tl", "4g", 0, 0.1666, 0], ["Mn", "2c", 0, 0, 0.5], ["Pa", "4h", 0, 0.3338, 0.5], ["S", "4i", 0.2549, 0, 0.3079], ["S", "8j", 0.2299, 0.165, 0.6973]], "relaxed_in": "r²SCAN+rVV10", "starting_structure": "a calculated one from the Alexandria database"}, "ground_state": {"method": "r²SCAN+rVV10", "program": "dft", "energy_above_hull_meV_per_atom": 79, "magnetic_order": "ferrimagnetic", "kind_of_order_is_decided_in_this_method": false}, "notes_on_the_results": {"notes": ["Spin–orbit coupling, which is left out, takes much of r²SCAN+rVV10's gap, so the real masses may be far from these, and even several times lighter.", "Holes, whose edge lies at the zone-boundary point k = (0, 0, 0.5): 5.06 mₑ along b, 5.86 at 7° from a and 54 at 7° from the normal to the ab plane, with a harmonic mean of 7.76. Their density-of-states mass, that of one band with both spins which would hold as many carriers as all their valleys do, is 4.88 mₑ. At the edge's own wavevector, the next band of its spin lies 0.32 eV lower. Among the states within 0.1 eV of the edge, that vertical distance falls to about 0.20 eV. The other spin's edge lies about 1.56 eV lower.", "The gap of these bands, 0.21 eV, is well under HSE06's, 1.60, so their edges may be other states than the real ones, or have other shapes.", "The real crystal may be a metal, without these band edges.", "The remaining notes are on the crystal's structure and ground state.", "The ground state's moments on protactinium are the spins alone, without the orbital moments that spin–orbit coupling brings. The real moments on protactinium, and their order, may be quite different, or they may vanish.", "The magnetic order is undecided, since the lowest states are too close to rank with confidence.", "The gap depends on the order: in r²SCAN+rVV10 and on the same k-points, another state, with opposed spins and no net moment, has a gap that is 0.19 eV wider.", "Against the structure on which the magnetic orders were first compared, the lowest one's relaxation strains the crystal by up to 2.0%."], "on_the_method": {"known_error": "We have no test on magnets or on bands as narrow as its electrons' and holes', whose masses depend strongly on the functional, and whose real carriers often hop as small polarons."}}, "run_times": {"this_property": ["r²SCAN+rVV10 single point with band energies, 6 runs (11 atoms, 144 k-points, spin-polarised): from 13 s (bands at 1 k-point) to 64 s (bands at 320 k-points) on 16 vCPUs, summing to 3.2 min.", "BoltzTraP2, band interpolation and Boltzmann transport (11 atoms, 7 bands, 426 irreducible k-points): 10 s on 4 vCPUs (AMD EPYC).", "Together these used 52 vCPU-minutes."]}}